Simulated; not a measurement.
{"series": "Loss of NH2 from Ti(NH2)ₙCp₄₋ₙ as a radical, in the gas", "what_changes": "the number of NH2 ligands, n", "about": "These values are gathered from the members' own records, and the series may have further members that aren't given here. A pair of members is compared in the methods that have both. The methods disagree on it if two put it in opposite orders, each by more than any stated margin, and it's otherwise too close to tell if one is within that margin. Signs are counted likewise. A percentage is null where the mean size is within the margin. Agreement between methods doesn't show that they're right.", "quantities": [{"quantity": "the reaction's enthalpy at 298 K, in kJ/mol", "methods_and_checks": ["Single points, in Gaussian bases, on PBE0-D3(BJ) structures, with shared vibrational and spin–orbit terms. CCSD(T) is in a triple-zeta basis, with MP2's correction to quadruple zeta. A member may never have been made. The check that follows covers only the members that are marked as within it. On 30 measured transition metals' bond enthalpies (nearly all to F, Cl or methyl, and none of them to Zr or Hf), ωB97M-V is off by a mean of 18 kJ/mol (4.8%), and passes the marks that were set beforehand."], "members": [{"member": "TiCp2(NH2)2", "note": "ωB97M-V's reaction energy is 28 kJ/mol below CCSD(T)'s 250 (both electronic), so the main value is unsure.", "ωB97M-V": 207.8, "PBE0-D3(BJ)": 210.4, "r²SCAN-D4": 226.9, "ωB97M(2)": 236.9, "CCSD(T)": 235.8}, {"member": "TiCp(NH2)3", "note": "ωB97M-V's reaction energy is 27 kJ/mol below CCSD(T)'s 338 (both electronic), so the main value is unsure.", "ωB97M-V": 296.2, "PBE0-D3(BJ)": 300.2, "r²SCAN-D4": 319.3, "ωB97M(2)": 321.8, "CCSD(T)": 322.9}, {"member": "Ti(NH2)4", "ωB97M-V": 345.2, "PBE0-D3(BJ)": 344.7, "r²SCAN-D4": 357.3, "ωB97M(2)": 360.5, "CCSD(T)": 364.4}], "agreement": {"margin": 4.0, "all methods": {"on_each_member's_sign": {"agree": 3, "disagree": 0}, "on_each_pair's_order": {"agree": 3, "disagree": 0}}, "PBE0-D3(BJ) against ωB97M-V": {"on_each_member's_sign": {"agree": 3, "disagree": 0}, "on_each_pair's_order": {"agree": 3, "disagree": 0}, "mean_difference": 2.03, "mean_absolute_difference_as_percent_of_the_mean_size": 0.8, "mean_absolute_difference_in_changes_between_members_as_percent_of_their_mean_size": 3.3}, "r²SCAN-D4 against ωB97M-V": {"on_each_member's_sign": {"agree": 3, "disagree": 0}, "on_each_pair's_order": {"agree": 3, "disagree": 0}, "mean_difference": 18.1, "mean_absolute_difference_as_percent_of_the_mean_size": 6.4, "mean_absolute_difference_in_changes_between_members_as_percent_of_their_mean_size": 8.0}, "ωB97M(2) against ωB97M-V": {"on_each_member's_sign": {"agree": 3, "disagree": 0}, "on_each_pair's_order": {"agree": 3, "disagree": 0}, "mean_difference": 23.3, "mean_absolute_difference_as_percent_of_the_mean_size": 8.2, "mean_absolute_difference_in_changes_between_members_as_percent_of_their_mean_size": 10.0}, "CCSD(T) against ωB97M-V": {"on_each_member's_sign": {"agree": 3, "disagree": 0}, "on_each_pair's_order": {"agree": 3, "disagree": 0}, "mean_difference": 24.6, "mean_absolute_difference_as_percent_of_the_mean_size": 8.7, "mean_absolute_difference_in_changes_between_members_as_percent_of_their_mean_size": 6.4}}}, {"quantity": "the length of the bond that breaks, in Å", "methods_and_checks": ["Relaxed in PBE0-D3(BJ), in the DFT code. On 33 measured gas-phase bond lengths, PBE0-D3(BJ) is off by a mean of 0.009 Å (0.5%), and passes the marks that were set beforehand."], "members": [{"member": "TiCp2(NH2)2", "PBE0-D3(BJ)": 1.958}, {"member": "TiCp(NH2)3", "PBE0-D3(BJ)": 1.907}, {"member": "Ti(NH2)4", "PBE0-D3(BJ)": 1.893}]}]}